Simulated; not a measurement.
{"formula": "CoAlCl6", "space_group": "C2", "property": "band gap", "method": {"name": "HSE06, without phonons or spin–orbit coupling, but for the values that name the coupling", "program": "dft", "known_error": "In our tests on eight compounds of Cr, Fe, Co or Ni without moments, HSE06's gap was always wider than the measured one, by 0.5 to 2.3 eV, about as much as it lay above plain r²SCAN's."}, "notes": ["If this gap lies between the filled and the empty d levels of Co, HSE06 may overstate it, since in pyrite it sets such levels over 1 eV farther apart than GW does (Zhang and Jiang, 2021, Front. Chem. 9, 747972).", "Coordinates of k are in the reciprocal axes of the conventional cell."], "values": {"band_gap_eV": 3.41, "gap_type": "indirect", "valence_top_at": "zone-boundary point k = (0, 1, 0)", "conduction_bottom_at": "zone-boundary point k = (0, 1, 0.5)", "least_direct_gap_eV": 3.55, "least_direct_gap_at": "zone-boundary point k = (0, 1, 0)", "band_gap_with_spin_orbit_eV": 3.39}, "structure": {"cell": {"a": 5.831, "b": 10.089, "c": 6.035, "beta": 108.14}, "sites": [["Co", "2a", 0, 0, 0], ["Al", "2a", 0, 0.3333, 0], ["Cl", "4c", 0.2158, 0.163, 0.2277], ["Cl", "4c", 0.2438, 0.9905, 0.7748], ["Cl", "4c", 0.2449, 0.8465, 0.226]], "relaxed_in": "r²SCAN+U+rVV10 (U = 2.3 eV on Co)", "starting_structure": "a calculated one from the Open Quantum Materials Database"}, "ground_state": {"method": "r²SCAN+U+rVV10", "program": "dft", "energy_above_hull_meV_per_atom": 39, "band_gap_eV": 2.3, "magnetic_order": "none"}, "notes_on_the_results": {"notes": ["The gap with spin–orbit coupling is HSE06's, less the 0.02 eV that the coupling takes from the gap in r²SCAN on this structure."]}, "run_times": {"this_property": ["HSE06 single point with band energies (8 atoms, 63 k-points, bands at 6 k-points): 15 s on 16 vCPUs (AMD EPYC).", "r²SCAN single point, 2 runs (8 atoms): 7 s (63 k-points) and 16 s (240 k-points) on 4 vCPUs (AMD EPYC).", "r²SCAN single point with band energies, 2 runs (8 atoms, 63 k-points): 9 s (bands at 19 k-points) and 18 s (bands at 95 k-points) on 4 vCPUs (AMD EPYC).", "r²SCAN+SOC single point with band energies (8 atoms, 63 k-points, with a search for the band edges over many further k-points): 21 s on 16 vCPUs (AMD EPYC).", "Together these used 13 vCPU-minutes.", "Of these, the runs added for a hybrid functional (methods run: HSE06) used 4.0 vCPU-minutes.", "Of these, the runs added for a study of the band edges with spin–orbit coupling (methods run: r²SCAN, r²SCAN+SOC) used 8.9 vCPU-minutes.", "A calculation may also rest on runs that weren't added for it."]}}